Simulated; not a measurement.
{"formula": "Mg2Co2Sn", "space_group": "P4/mbm", "property": "electric field gradients and quadrupole couplings", "method": {"name": "r²SCAN", "program": "dft", "known_error": "In our tests on 74 crystals, none a known magnet or with a U, 83 quadrupole couplings lay typically 10% from the measured ones, but small ones can be far off, and in four salts with nearly degenerate d orbitals Fe's Mössbauer splittings were mostly 1.6 to 3 times too large."}, "notes": ["The gradients are for atoms at rest. Vzz is the tensor's principal value of largest size. A coupling is the size of eQVzz/h, for the isotope's tabulated quadrupole moment Q (Stone, IAEA, INDC(NDS)-0833, 2021).", "Spin–orbit coupling is left out, which can move the gradients at and beside Sn. In our tests it moved some heavy elements' by next to nothing, and Bi's in Bi₂Se₃ by over half.", "The gradients are those of the magnetic state, whose order, uneven filling of the orbitals or slight distortion can give a site a gradient or an asymmetry that the structure's symmetry forbids. Where it makes a site's atoms differ, the largest is given. An NQR line leaves out the hyperfine field of that order, which would split it.", "The remaining notes are on the crystal's structure and ground state.", "r²SCAN puts the magnetic metals Cr, Fe and Co too low in energy beside many of their compounds, so one that has been made can seem unstable, most of all where that element is among its competing phases.", "r²SCAN can give a metal moments that are too large, or that the real one lacks, and can choose the wrong order."], "caution": "Some of these results are doubtful; see the notes after them.", "structure": {"cell": {"a": 6.354, "c": 4.215}, "sites": [["Mg", "4g", 0.1657, 0.6657, 0], ["Co", "4h", 0.3776, 0.8776, 0.5], ["Sn", "2b", 0, 0, 0.5]], "relaxed_in": "r²SCAN", "starting_structure": "a calculated one from the Alexandria database"}, "values": {"sites": {"Mg": {"Vzz_1e21_V_per_m2": 1.46, "asymmetry": 0.23, "isotope": "25Mg", "quadrupole_coupling_size_MHz": 7.02, "highest_NQR_line_MHz": 2.08}, "Co": {"Vzz_1e21_V_per_m2": 6.33, "asymmetry": 0.4, "Vzz_axis": "at right angles to c (towards a neighbouring Co)", "isotope": "59Co", "quadrupole_coupling_size_MHz": 64.2, "highest_NQR_line_MHz": 13.5}, "Sn": {"Vzz_1e21_V_per_m2": 19.6, "asymmetry": 0.0}}}, "ground_state": {"method": "r²SCAN", "program": "dft", "energy_above_hull_meV_per_atom": 228, "magnetic_order": "antiferromagnetic"}, "notes_on_the_results": {"notes": ["By Löwdin's projections, Co's d orbitals hold 8.03 electrons, and dxy + dx²−y² − (dxz + dyz)/2 − dz² is +0.26, with z along the axis of Vzz. These counts move charge from anions to cations, so they compare only between sites with like neighbours, and to about 0.03 electron. A positive imbalance makes Vzz more positive, but uneven p orbitals, which aren't counted, often outweigh it.", "At Mg and Sn, a coarser mesh of k-points may change the gradient by up to a quarter, or by 0.04 × 10²¹ V/m² where it is small."]}, "run_times": {"this_property": ["r²SCAN single point with electric field gradients, 2 runs (20 atoms, spin-polarised): 25 s (256 k-points) and 47 s (588 k-points) on 16 vCPUs (AMD EPYC).", "r²SCAN single point (20 atoms, 256 k-points, spin-polarised): 35 s on 16 vCPUs (AMD EPYC).", "Together these used 29 vCPU-minutes."]}}